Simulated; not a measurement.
{"formula": "AgAlSiS4", "space_group": "I-4", "property": "large polarons", "method": {"name": "r²SCAN, by Fröhlich's model and Feynman's solution of it, from the band masses, the Born charges and the vibrations at Γ", "program": "dft", "known_error": "In our tests on six simple semiconductors and halides, the electrons' coupling lay within 20% of the value that follows from measurements in five (listed by Devreese, arXiv:cond-mat/0004497) and was half of it in CuCl (whose measured phonon we took from memory), and holes, edges of d or f bands and compounds of Pb, Bi or Po weren't tested."}, "notes": ["Masses are in electron masses, at the polar phonons' energy from each band edge, and α is the Fröhlich coupling. The model leaves out short-range forces, which can trap a carrier whatever its α.", "Here k is in the reciprocal vectors of the cell that is given.", "The remaining notes are on the crystal's structure and ground state.", "r²SCAN puts Cu's and Ag's filled d levels too high, so such a compound's gap is typically 0.6 to 1.1 eV too narrow, and can close."], "structure": {"cell": {"a": 5.732, "c": 9.427}, "sites": [["Ag", "2a", 0, 0, 0], ["Al", "2b", 0, 0, 0.5], ["Si", "2c", 0, 0.5, 0.25], ["S", "8g", 0.2057, 0.2527, 0.364]], "relaxed_in": "r²SCAN", "starting_structure": "a calculated one from the Alexandria database"}, "values": {"electron_frohlich_coupling": 0.808, "electron_polaron_binding_meV": 34, "electron_polaron_mass_m_e": 0.47, "hole_frohlich_coupling": 1.8, "hole_polaron_binding_meV": 76, "hole_polaron_mass_m_e": 3.1, "mean_longitudinal_polar_phonon_meV": 41}, "ground_state": {"method": "r²SCAN", "program": "dft", "energy_above_hull_meV_per_atom": 7, "magnetic_order": "none"}, "notes_on_the_results": {"notes": ["ε∞ is 4.95 and ε₀ is 7.35, and 1/ε∞ − 1/ε₀, as a mean over directions, is 0.0662. The longitudinal polar modes that screen most lie between 8 and 69 meV. One mean stands for them only roughly.", "Electrons, at a point near k = (0, 0, 0.07): the conductivity mass is 0.40, and α uses ⟨√m⟩² = 0.40. Summed over the polar modes, α is 0.81, and with a mean phonon of 41 meV the length √(ħ/2mω) is 15.2 Å. The polaron is bound by 33.8 meV, and its mass is 0.47. Another valley at a point near k = (0.02, 0.21, 1), 0.12 eV further from the gap, is left out.", "Holes, at a point near k = (0.05, 0.31, 1): the conductivity mass is 2.0, and α uses ⟨√m⟩² = 2.0. Summed over the polar modes, α is 1.80, and with a mean phonon of 41 meV the length √(ħ/2mω) is 6.9 Å. The polaron is bound by 76.1 meV, and its mass is 3.1. With the band's anisotropy, the coupling adds to the polaron's mass, to first order, as α = 2.26 would in a round band. By direction and band, the masses run from about 0.78 to 4.9 or more, so one mass stands for them only roughly.", "Each band within 0.12 eV of an edge is calculated out to 0.4 Å⁻¹ from it, and interpolated smoothly between the calculated directions. The conductivity mass is from the carriers' mean squared speed in those bands, by Boltzmann's weights. Their kT is set to two fifths of the phonons' energy, so that a parabolic band's current would be carried at that energy.", "For the coupling and the range of masses, a band is taken as a parabola in each direction, which understates α and the polaron's mass where it flattens further out. Where it doesn't reach the phonons' energy, the parabola is fitted where it comes nearest to that, and is rough. In the coupling, a split-off band counts by its Boltzmann factor at 300 K, or is left out if it's over 0.04 eV away and flat in some direction. A polaron's mass is the conductivity mass times the factor that Feynman's whole solution gives for the ellipsoid that best fits its band."]}, "run_times": {"this_property": ["r²SCAN DFPT Γ-point phonons, permittivity and Born charges with their ground state (7 atoms, 4×4×4 k-mesh, further k-points of its own for the field's response): 19 s on 16 vCPUs (AMD EPYC).", "r²SCAN single point with band energies, 9 runs (7 atoms, 4×4×4 k-mesh): from 5 s (bands at 1 k-point) to 18 s (bands at 197 k-points) on 4 vCPUs (AMD EPYC), summing to 74 s.", "r²SCAN single point with band energies (7 atoms, 4×4×4 k-mesh, bands at 197 k-points): 23 s on 4 vCPUs (Intel Xeon).", "Together these used 12 vCPU-minutes."]}}